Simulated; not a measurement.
{"formula": "In2AsP", "space_group": "R3m", "property": "self-trapping of a carrier as a small polaron", "of": {"carrier": "electron"}, "method": {"name": "r²SCAN+rVV10 supercell at one k-point, searched from several distortions in PBEsol, with the carrier's self-interaction avoided by taking its energy from an orbital of the distorted, neutral cell and its forces from a run with a twentieth of it", "program": "VASP 6.6.1, with our DFT code for the permittivities", "known_error": "In 34 cases in oxides and halides, of which only three were free holes, it agreed with measurement on whether a carrier traps itself."}, "notes": ["A starting distortion around a single atom was calculated for In, and for no other element."], "caution": "Some of these results are doubtful; see the notes after them.", "structure": {"cell": {"a": 4.23, "c": 20.728}, "sites": [["In", "3a", 0, 0, 0], ["In", "3a", 0, 0, 0.4955], ["As", "3a", 0, 0, 0.6224], ["P", "3a", 0, 0, 0.1231]], "relaxed_in": "r²SCAN+rVV10", "starting_structure": "a calculated one from the Alexandria database"}, "values": {"trapping_energy_eV": 0.0}, "ground_state": {"method": "r²SCAN+rVV10", "program": "our DFT code", "energy_above_hull_meV_per_atom": 6, "magnetic_order": "none"}, "notes_on_the_results": {"notes": ["The supercell has 48 atoms, and its images lie 11.2 Å apart. In that cell, at one mean-value k-point, away from Γ, VASP relaxed three starting distortions with PBEsol, in which none bound the electron, and then the likeliest of them with r²SCAN+rVV10. In r²SCAN+rVV10, at that k-point, the undistorted cell's lowest empty orbital is 45% on In, 33% on P and 21% on As, counting only what lies within spheres about the atoms, which would miss much of it if it is s-like.", "No self-trapped electron was found. From the likeliest starting structure it spread too far to count as localised in both functionals, even when the forces that it exerts on the atoms were artificially increased. So the trapping energy is given as 0. A large polaron, wider than the cell, isn't ruled out.", "Another form of this crystal is 4 meV per atom lower, so this one may be unstable to a distortion that this supercell can't hold.", "The remaining notes are on the crystal's structure and ground state.", "At its size, the gap in r²SCAN+rVV10 is typically 20 to 40% too narrow, by our tests, and can be under half the real one."]}, "run_times": {"this_property": ["Our DFT code, r²SCAN single point, 2 runs (4 atoms): 6 s (108 k-points) and 7 s (392 k-points) on 4 vCPUs (AMD EPYC).", "Our DFT code, r²SCAN single point with band energies, 4 runs (4 atoms, 242 k-points): from 6 s (bands at 19 k-points) to 13 s (bands at 150 k-points) on 4 vCPUs (AMD EPYC), summing to 31 s.", "Our DFT code, r²SCAN DFPT Γ-point phonons, permittivity and Born charges with their ground state (4 atoms, 392 k-points, further k-points of its own for the field's response): 47 s on 16 vCPUs (AMD EPYC)."]}}